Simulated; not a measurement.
{"formula": "SrCaMg2Bi4", "space_group": "I4mm", "property": "orbital make-up of the electronic states", "method": {"name": "r²SCAN+rVV10, with Löwdin's projections of the states", "program": "our DFT code", "known_error": "In our tests on 61 crystals, our DFT code and VASP agreed within 0.05 eV on a centre and 1 point on a share nine times in ten, but another choice of orbitals often changes a share by 10 to 60% of itself, and typically moves a centre by 0.1 eV, or by 0.3 for an early metal's d and 0.7 for a metal's p."}, "notes": ["Our DFT code projects the states on free atoms' orbitals, made orthogonal by Löwdin's method, and our own script averages over energy, so counts and shares are approximate.", "A shell's centre is the mean energy of the middle 80% of its filled states, over all its element's atoms, and its marks are the means around their 10% and 90% points. Its count includes its share of the bonds, so a formally empty shell has one too.", "Energies are from the Fermi level, and states are counted down to −17 eV. A shell may have gaps between its marks, so its centre is a mean and needn't be a level. Weight in a distant band can pull a mark far out, and the centre too.", "Densities of states are of both spins, and are converged to about 5%, except beside narrow peaks and in dips. Those at the Fermi level are averaged over about 0.1 eV, so beside a steep edge they take in its tail.", "The rest of the states lies in shells that aren't named, such as most elements' outer s, or in no orbital, as between the atoms. Most metals' empty p shells aren't projected on, so their neighbours' counts and shares take in part of that weight.", "The empty d shells of Sr and Ca are projected on for the shares, and not for the counts.", "The d shells of Sr and Ca are wide enough to take in part of the neighbours' states, so their weight at the Fermi level can be too high.", "These states are calculated without spin–orbit coupling, which would split Bi 6p."], "structure": {"cell": {"a": 4.561, "c": 23.419}, "sites": [["Sr", "2a", 0, 0, 0], ["Ca", "2a", 0, 0, 0.2209], ["Mg", "4b", 0, 0.5, 0.3581], ["Bi", "2a", 0, 0, 0.4385], ["Bi", "2a", 0, 0, 0.7771], ["Bi", "4b", 0, 0.5, 0.1144]], "relaxed_in": "r²SCAN+rVV10", "starting_structure": "a calculated one from the Open Quantum Materials Database"}, "values": {"filled_shells": {"Bi 6s": {"electrons_per_atom": 1.9, "centre_eV": -10.85, "lower_mark_eV": -11.8, "upper_mark_eV": -7.6}, "Bi 6p": {"electrons_per_atom": 4.2, "centre_eV": -2.35, "lower_mark_eV": -4.4, "upper_mark_eV": -0.9}}, "states_at_the_fermi_level_per_eV_per_atom": 0.22, "mean_states_per_eV_per_atom_in_ranges_from_the_fermi_level": {"−1.5 to 0 eV": 0.48, "−0.3 to 0 eV": 0.17, "0 to 0.3 eV": 0.12, "0 to 1.5 eV": 0.24}, "shares_at_the_fermi_level_percent": {"Bi 6p": 63, "Sr 4d": 16, "Ca 3d": 16, "Bi 6s": 2, "the rest": 3}, "states_at_the_fermi_level_per_eV_per_atom_of_its_element": {"Sr 4d": 0.29, "Ca 3d": 0.28, "Bi 6s": 0.01, "Bi 6p": 0.28}}, "ground_state": {"method": "r²SCAN+rVV10", "program": "our DFT code", "energy_above_hull_meV_per_atom": 27, "magnetic_order": "none"}, "notes_on_the_results": {"notes": ["Within 1.5 eV of the Fermi level the density of states, per eV and atom and averaged over about 0.1 eV, is highest (0.96) at −1.45 eV. Within 1.5 eV of the Fermi level it is lowest (0.12) at +0.50 eV."]}, "run_times": {"this_property": ["Our DFT code, r²SCAN+rVV10 single point with density of states, 2 runs (8 atoms, 8×8×8 k-mesh, 15×15×15 k-mesh for the density of states): 49 to 81 s each on 16 vCPUs (Intel Xeon).", "Of these, the runs added for the analysis of the shells (methods run: r²SCAN+rVV10) used 13 vCPU-minutes.", "Of these, the runs added for the analysis of the Fermi level (methods run: r²SCAN+rVV10) used 22 vCPU-minutes.", "A calculation may also rest on runs that weren't added for it."]}}